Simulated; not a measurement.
{"formula": "Ti6C2O2N", "space_group": "C2/m", "property": "electric field gradients and quadrupole couplings", "method": {"name": "r²SCAN", "program": "dft", "known_error": "In our tests on 74 crystals, 83 quadrupole couplings of various elements lay typically 10% from the measured ones, and within 25% four times in five, though small ones can be far off."}, "notes": ["The gradients are for atoms at rest. Vzz is the tensor's principal value of largest size. A coupling is the size of eQVzz/h, for the isotope's tabulated quadrupole moment Q (Stone, IAEA, INDC(NDS)-0833, 2021). A site's number counts its element's sites in the structure's order."], "caution": "Some of these results are doubtful; see the notes after them.", "values": {"sites": {"Ti1": {"Vzz_1e21_V_per_m2": 1.62, "asymmetry": 0.19, "isotope": "49Ti", "quadrupole_coupling_size_MHz": 9.69, "highest_NQR_line_MHz": 2.07}, "Ti2": {"Vzz_1e21_V_per_m2": 2.58, "asymmetry": 0.79, "isotope": "49Ti", "quadrupole_coupling_size_MHz": 15.4, "highest_NQR_line_MHz": 3.08}, "C": {"Vzz_1e21_V_per_m2": 0.33, "asymmetry": 0.02}, "O": {"Vzz_1e21_V_per_m2": -0.52, "asymmetry": 0.25, "isotope": "17O", "quadrupole_coupling_size_MHz": 0.323, "highest_NQR_line_MHz": 0.096}, "N": {"Vzz_1e21_V_per_m2": 0.62, "asymmetry": 0.19, "Vzz_axis": "at 59° to its shortest bond (to Ti)", "isotope": "14N", "quadrupole_coupling_size_MHz": 0.309, "highest_NQR_line_MHz": 0.246}}}, "structure": {"cell": {"a": 5.258, "b": 9.045, "c": 5.212, "beta": 109.54}, "sites": [["Ti", "4i", 0.2502, 0, 0.7705], ["Ti", "8j", 0.2427, 0.1708, 0.2375], ["C", "4g", 0, 0.3336, 0], ["O", "4h", 0, 0.1654, 0.5], ["N", "2a", 0, 0, 0]], "relaxed_in": "r²SCAN", "starting_structure": "a calculated one from the Alexandria database"}, "ground_state": {"method": "r²SCAN", "program": "dft", "energy_above_hull_meV_per_atom": 9, "magnetic_order": "none"}, "notes_on_the_results": {"notes": ["By Löwdin's projections, N's p orbital along the axis of Vzz holds 1.43 electrons, and the two across it 1.42 each on average. These counts move charge from anions to cations, so they compare only between sites with like neighbours, and to about 0.03 electron. In our tests an imbalance of under 0.2 electron followed the gradient poorly.", "At Ti1, Ti2, C and O, a coarser mesh of k-points may change the gradient by up to a quarter, or by 0.04 × 10²¹ V/m² where it is small."]}, "run_times": {"this_property": ["r²SCAN single point with electric field gradients, 2 runs (11 atoms): 10 s (768 k-points) and 21 s (12×12×12 k-mesh) on 16 vCPUs (AMD EPYC).", "r²SCAN single point (11 atoms, 768 k-points): 13 s on 16 vCPUs (AMD EPYC).", "Together these used 12 vCPU-minutes."]}}